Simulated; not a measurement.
{"formula": "ZrW2O8", "space_group": "P2_13", "property": "point defect", "of": {"defect": "Nb on Zr's site"}, "method": {"name": "HSE06 supercell at one k-point, with the atoms held where r²SCAN left them after a search in PBEsol, and corrected for its size", "program": "VASP 6.6.1, with our DFT code for the band gap and the permittivities, and pydefect 0.10.1 for the correction"}, "notes": ["Where Nb has a partly filled d or f shell, its levels are less sure, since its structures and spins come from semilocal functionals, and a hybrid too can misplace such a shell.", "Each charge's spin was chosen at a k-point that splits degenerate levels, and in PBEsol unless another came close there, so a higher one may be the true one. Only the nearest neighbours are listed, so longer bonds may be left out.", "In such a compound of W, HSE06's gap may be too wide as well as too narrow, and the levels' depths err with it.", "The remaining notes are on the crystal's structure and ground state.", "In a wide-gap oxide of Ti, V, Nb, Ta, Mo or W, the gap in r²SCAN is typically 0 to 15% below the measured edge of absorption, by our tests."], "caution": "Some of these results are doubtful; see the notes after them.", "structure": {"cell": {"a": 9.21}, "sites": [["Zr", "4a", 0.2516, 0.2516, 0.2516], ["W", "4a", 0.5914, 0.5914, 0.5914], ["W", "4a", 0.8497, 0.8497, 0.8497], ["O", "4a", 0.484, 0.484, 0.484], ["O", "4a", 0.7409, 0.7409, 0.7409], ["O", "12b", 0.036, 0.8064, 0.8166], ["O", "12b", 0.0442, 0.3036, 0.188]], "relaxed_in": "r²SCAN", "starting_structure": "a measured one from the Crystallography Open Database"}, "values": {"host_band_gap_eV": 5.18, "stable_charges": [1, 0, -1], "transition_levels": [{"charges": "+1/0", "above_valence_band_eV": 3.67, "below_conduction_band_eV": 1.51}, {"charges": "0/-1", "above_valence_band_eV": 4.53, "below_conduction_band_eV": 0.65}]}, "ground_state": {"method": "r²SCAN", "program": "our DFT code", "energy_above_hull_meV_per_atom": 47, "magnetic_order": "none"}, "notes_on_the_results": {"notes": ["Charges from +1 to −3 were calculated, in a supercell of 88 atoms whose images lie 13.0 Å apart. There, at one mean-value k-point, away from Γ, VASP relaxed 21 defect structures with PBEsol, and then, with r²SCAN, the best at each charge that the defect held. A relaxation stops, often at its first step in the second functional, once it is predicted to gain under 4 meV more in the first or 8 meV in the second, and that gain is counted. One that runs out of steps may have up to 50 meV left. The size correction (after Kumagai and Oba) uses a static permittivity of 11.5.", "VASP then ran HSE06 on six of the defect's structures and on the perfect cell, with the atoms held. Those are the states that were stable in r²SCAN or might become so, with any other spin that lay lowest in PBEsol but that neither of the two could hold, and the hybrid hasn't tested any other charge. The valence-band top is the perfect cell's highest level, moved by r²SCAN's step from its k-point to the true top, and the gap of 5.2 eV is HSE06's by our DFT code. These values leave out spin–orbit coupling, which narrows the ground state's gap by 0.04 eV.", "As the Fermi level rises through the gap, the defect's charge goes from +1 to 0, then −1. (+1/0) lies 3.67 eV above the valence-band top and 1.51 eV below the conduction-band bottom. (0/−1) lies 4.53 eV above the valence-band top and 0.65 eV below the conduction-band bottom.", "Counting from the valence-band top, the study from r²SCAN's energies, in the same gap, has (+1/0) at 3.76 eV; (0/−1) at 4.45 eV; (−1/−2) at 5.01 eV.", "At a charge of +1, it has 6 O at 1.95 to 2.05 Å, where Zr had 6 O at 2.05 to 2.11 Å. At a charge of 0, with one unpaired electron and 69% of the atoms' spin on one Nb, it has 6 O at 1.99 to 2.07 Å, where Zr had 6 O at 2.05 to 2.11 Å. At a charge of −1, with two unpaired electrons and 61% of the atoms' spin on one Nb, it has 6 O at 2.03 to 2.09 Å, where Zr had 6 O at 2.05 to 2.11 Å.", "At a charge of −1, HSE06 leaves a force of 0.7 eV/Å, net of any in the perfect cell, on an atom, so that state might gain up to some tenths of an eV by relaxing.", "The remaining notes are on the crystal's structure and ground state.", "Another structure of this formula, one built by analogy with a form of ZrMo₂O₈, in space group C2/m, lies 5 meV per atom below the crystal."], "on_the_method": {"known_error": "Twenty donors' levels were 0.13 eV from measured ones on average, but the eight deeper than 0.1 eV were 0.3 off and the worst 1.2."}}, "run_times": {"this_property": ["Our DFT code, HSE06 single point with band energies (44 atoms, 2×2×2 k-mesh, bands at 1 k-point): 3.4 min on 16 vCPUs (AMD EPYC).", "Our DFT code, r²SCAN single point with band energies (44 atoms, 32 k-points, bands at 4 k-points): 14 s on 16 vCPUs (AMD EPYC).", "Our DFT code, r²SCAN DFPT Γ-point phonons, permittivity and Born charges with their ground state (44 atoms, 3×3×3 k-mesh, further k-points of its own for the field's response): 4.0 min on 16 vCPUs (AMD EPYC).", "pydefect, finite-size charge corrections, 29 runs: 2 to 3 s each on 4 vCPUs, summing to 63 s.", "Its runs, timed or not, include those on the perfect crystal, and the semilocal search for the defect's structures."]}}